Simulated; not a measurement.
{"formula": "Tl4Ta2S11", "space_group": "P-1", "property": "the gap, split-off energies, and Rashba and valley splittings of an insulator", "method": {"name": "a study of the band edges with spin–orbit coupling, starting from the crystal as relaxed in r²SCAN+rVV10", "program": "dft", "settings": {"functional": "r2SCAN"}, "run_in": "r²SCAN with spin–orbit coupling", "as_run": ["The DFT code calculated the crystal again in r²SCAN with spin–orbit coupling, self-consistently and with no atom moved."], "in_general": "The DFT code finds the band edges self-consistently with spin–orbit coupling, on the ground state's structure. A Rashba or other linear coefficient is half the slope at which the spins' branches part, from where time reversal joins them. In r²SCAN, split-off energies lie typically 5% under the measurements in Carrier and Wei (arXiv:cond-mat/0403409). One giant Rashba splitting matches Sakano's photoemission (arXiv:1205.3005). The gaps are too narrow. The DFT code gives the levels and spins. Our own scripts take their differences and slopes, and take the crystal field out of a split-off energy by Hopfield's model."}, "notes": ["The DFT code calculated the crystal again in r²SCAN with spin–orbit coupling, self-consistently and with no atom moved.", "The crystal has an inversion, which with time reversal keeps every level twofold, so no band's spins are split."], "values": {"band_gap_with_spin–orbit_coupling_in_r²SCAN_in_eV": 1.56, "split-off_energy_of_the_valence_edge_in_r²SCAN_in_eV": null, "spin_splitting_at_the_valence_edge_in_r²SCAN_in_meV": 0, "linear_coefficient_of_the_valence_edge's_spin_splitting_in_r²SCAN_in_eV_Å": 0, "share_of_Rashba's_pattern_in_the_valence_edge's_spins_in_r²SCAN_in_%": 0, "share_of_the_valence_edge's_spins_on_one_axis_in_r²SCAN_in_%": null, "overall_share_of_the_valence_edge's_spins_on_one_axis_in_r²SCAN_in_%": null, "split-off_energy_of_the_conduction_edge_in_r²SCAN_in_eV": null, "spin_splitting_at_the_conduction_edge_in_r²SCAN_in_meV": 0, "linear_coefficient_of_the_conduction_edge's_spin_splitting_in_r²SCAN_in_eV_Å": 0, "share_of_Rashba's_pattern_in_the_conduction_edge's_spins_in_r²SCAN_in_%": 0, "share_of_the_conduction_edge's_spins_on_one_axis_in_r²SCAN_in_%": null, "overall_share_of_the_conduction_edge's_spins_on_one_axis_in_r²SCAN_in_%": null, "valley_splitting_of_the_valence_edge_in_r²SCAN_in_meV": 0}, "structure": {"cell": {"a": 7.716, "b": 8.872, "c": 13.251, "alpha": 73.02, "beta": 88.76, "gamma": 85.9}, "sites": [["Tl", "2i", 0.0035, 0.278, 0.3834], ["Tl", "2i", 0.2494, 0.5902, 0.9169], ["Tl", "2i", 0.2819, 0.0278, 0.9316], ["Tl", "2i", 0.4347, 0.2391, 0.522], ["Ta", "2i", 0.1644, 0.8887, 0.3105], ["Ta", "2i", 0.3824, 0.631, 0.198], ["S", "2i", 0.0295, 0.3208, 0.616], ["S", "2i", 0.0966, 0.9337, 0.7484], ["S", "2i", 0.1028, 0.5589, 0.1532], ["S", "2i", 0.1081, 0.8003, 0.1318], ["S", "2i", 0.1322, 0.1381, 0.1693], ["S", "2i", 0.2296, 0.9593, 0.4571], ["S", "2i", 0.2307, 0.5989, 0.3903], ["S", "2i", 0.3826, 0.5156, 0.685], ["S", "2i", 0.4583, 0.3467, 0.257], ["S", "2i", 0.4666, 0.8675, 0.2465], ["S", "2i", 0.4813, 0.2994, 0.9636]], "relaxed_in": "r²SCAN+rVV10", "starting_structure": "a measured one from the Crystallography Open Database"}, "notes_on_the_results": {"notes": ["Band gap with the coupling: 1.56 eV, indirect, from a point near k = (−0.15, 0.17, 0.02) to a point near k = (−0.25, 0.46, 0.46), against 1.60 eV without it. At the valence edge's k-point the direct gap is only 61 meV wider. Here k is in the reciprocal axes of the conventional cell.", "Without the coupling, neither edge is a threefold level that lies clear of the other bands, so no split-off energy is given."]}, "run_times": {"this_calculation": ["r²SCAN single point, 2 runs (34 atoms): 11 s (18 k-points) and 39 s (60 k-points) on 16 vCPUs (Intel Xeon).", "r²SCAN single point with band energies, 4 runs (34 atoms, 18 k-points): from 27 s (bands at 45 k-points) to 44 s (bands at 83 k-points) on 16 vCPUs, summing to 2.4 min.", "r²SCAN+SOC single point with band energies (34 atoms, 18 k-points, with a search for the band edges over many further k-points): 57 s on 16 vCPUs (Intel Xeon).", "Together these used 66 vCPU-minutes."]}}